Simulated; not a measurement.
{"formula": "Bi6MnTe10", "space_group": "R-3m", "property": "magnetic ordering temperature, exchange couplings and magnons", "method": {"name": "r²SCAN+rVV10 fit to collinear orders' energies, with a classical Monte Carlo", "program": "The DFT code and UppASD 6.0.2", "known_error": "On insulators in our tests, it came within a quarter of the measured ordering temperature for 8 of 17, and was mostly too high."}, "notes": ["These values belong to the calculated collinear order, which may well not be the real one, and another order would have others.", "The couplings are from the energies of collinear orders, with the relaxed crystal held. 6 runs were made, in cells of up to 34 atoms. The k-meshes have 24 to 49 points.", "The Curie–Weiss temperature is much rougher than an ordering temperature, and can have the wrong sign where couplings compete.", "A coupling's neighbours are the number of such pairs that an atom of its first site has, on average.", "With the same couplings, quantum spins S would have mean-field and Curie–Weiss temperatures (S + 1)/S times as large as these classical ones.", "For Cr, Mn, Fe and Ni, r²SCAN's couplings are about 1.2 to 2.2 times too strong (judging by Alaei et al., arXiv:2504.15764). Classical spins order too low, which partly hides that in the temperature.", "The values leave out spin–orbit coupling.", "The remaining notes are on the crystal's structure and ground state.", "The ground state's band edges weren't searched for again with spin–orbit coupling, so its gap with that may be too wide. The ground state's two gaps alone don't show whether spin–orbit coupling has inverted the bands.", "Without spin–orbit coupling, the gap in r²SCAN+rVV10 of a compound of Pb, Bi or Po can be far wider than the real one, as it is in PbTe and Bi₂Te₃.", "With spin–orbit coupling a gap in r²SCAN+rVV10 is usually too narrow, unless the bands are inverted, so it needn't be nearer the real one than the gap without.", "r²SCAN+rVV10 can choose the wrong magnetic order, or give one to a crystal that really has none."], "caution": "Some of these results are doubtful; see the notes after them.", "values": {"curie_temperature_K": 4.5, "mean_field_temperature_K": 9.3, "curie_weiss_temperature_K": 9.3, "model_keeps_the_order": true, "magnon_bandwidth_meV": 1.4, "mean_spins_with_what_they_induce_μB": {"Mn": 5.0}, "chief_couplings": [{"pair": "Mn–Mn", "distance_Å": 4.36, "neighbours": 6, "J_meV": 0.4}]}, "structure": {"cell": {"a": 4.361, "c": 104.449}, "sites": [["Bi", "6c", 0, 0, 0.2368], ["Bi", "6c", 0, 0, 0.2984], ["Bi", "6c", 0, 0, 0.4692], ["Mn", "3a", 0, 0, 0], ["Te", "6c", 0, 0, 0.0513], ["Te", "6c", 0, 0, 0.1162], ["Te", "6c", 0, 0, 0.181], ["Te", "6c", 0, 0, 0.348], ["Te", "6c", 0, 0, 0.4133]], "relaxed_in": "r²SCAN+rVV10", "starting_structure": "a guess, made by putting other elements into another crystal's structure, and relaxing or resizing it with learned potentials"}, "ground_state": {"method": "r²SCAN+rVV10", "program": "dft", "energy_above_hull_meV_per_atom": 4, "magnetic_order": "ferromagnetic", "kind_of_order_is_decided_in_this_method": false}, "notes_on_the_results": {"notes": ["They are fitted to E = −Σ J e·e over pairs of unit vectors, so a positive J favours parallel spins. There are 2 couplings, out to 34.9 Å, which take in those of longer bonds. Of the couplings, 1 is too small to tell from none, and taken as none. The fit has no separate term for 2 bonds within that reach, the shortest at 7.55 Å, so their couplings are either missing or taken in by others. The model lacks a coupling between spins two steps apart along a row of neighbours, at 8.7 Å, which no order in a merely doubled cell can show. The fit misses the energies by 0.08 meV per spin, where those energies span 1.7 meV per spin. So large a misfit could hide weak couplings that matter, so the results are rough.", "All of one atom's couplings add up to: Mn +2.39 meV.", "In the model this order is stable against every small turn, so no spiral, canting or other order lies lower. But the coupling that the model lacks, two steps along a row, can turn such an order into a spiral, and usually lowers the ordering temperature. So a spiral isn't ruled out for the crystal.", "In one direction its order has next to no stiffness, since its layers or chains are hardly coupled or since couplings cancel, and a lone layer or chain of such spins never quite orders. So the Monte Carlo's figure is only an estimate: the temperature at which the order spreads across the finite sample that was simulated, or across one of its layers. Whether and where the real crystal orders would depend on its anisotropy and on quantum fluctuations, which are left out.", "The magnons are from linear spin-wave theory without anisotropy, and some spins twist almost freely, at least in one direction, so no stiffness is given for the long waves.", "The remaining notes are on the crystal's structure and ground state.", "The magnetic order is undecided, since the lowest states are too close to rank with confidence."]}, "run_times": {"this_property": ["r²SCAN+rVV10 single point, 6 runs (34 atoms, spin-polarised): from 24 s (24 k-points) to 44 s (49 k-points) on 16 vCPUs (AMD EPYC), summing to 3.3 min.", "UppASD, classical Heisenberg Monte Carlo temperature scan with the model's ground state and spin waves (1 spin and 3 couplings per cell, supercells of some thousands of spins): 45 s on 16 vCPUs (AMD EPYC).", "Together these used 65 vCPU-minutes."]}}